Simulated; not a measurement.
{"formula": "CoMn5O12", "space_group": "C2/m", "property": "band gap", "method": {"name": "HSE06, without phonons or spin–orbit coupling", "program": "dft", "known_error": "In our tests on 44 magnetic insulators of 3d metals, HSE06 missed the measured gap, mostly an edge of absorption, by 0.7 eV on average, and was usually too wide."}, "notes": ["Whether the gap is direct is left open, since the calculated cell is nearly 3 copies of a smaller one, whose bands it folds together.", "Excitations within a partly filled d shell can absorb light far below this gap.", "The remaining notes are on the crystal's structure and ground state.", "r²SCAN+U+rVV10 can choose the wrong magnetic order, or give one to a crystal that really has none."], "structure": {"cell": {"a": 4.944, "b": 8.564, "c": 8.955, "beta": 79.4}, "sites": [["Co", "2a", 0, 0, 0], ["Mn", "2d", 0, 0.5, 0.5], ["Mn", "4g", 0, 0.3333, 0], ["Mn", "4h", 0, 0.1667, 0.5], ["O", "4i", 0.2028, 0, 0.3922], ["O", "4i", 0.3663, 0, 0.8933], ["O", "8j", 0.1298, 0.1654, 0.1067], ["O", "8j", 0.2025, 0.3332, 0.3921]], "relaxed_in": "r²SCAN+U+rVV10 (U = 2.3 eV on Co and 1.7 eV on Mn)", "starting_structure": "a calculated one from the Alexandria database"}, "values": {"band_gap_eV": 2.72, "gap_type": null, "least_direct_gap_eV": null, "sizes_of_the_largest_moments_within_atomic_spheres_μB": {"Mn": 2.69, "Co": 1.13}}, "ground_state": {"method": "r²SCAN+U+rVV10", "program": "dft", "energy_above_hull_meV_per_atom": 97, "band_gap_eV": 1.76, "magnetic_order": "ferromagnetic"}, "notes_on_the_results": {"notes": ["HSE06's result is from a start with the d or f orbitals filled another way.", "From the usual start a spin turned over, and the run ended within 1 meV per atom of it, with no atom moved."]}, "run_times": {"this_property": ["HSE06 single point with band energies, 2 runs (18 atoms, 45 k-points, bands at 11 k-points, spin-polarised): 6.1 to 9.1 min each on 16 vCPUs.", "PBEsol+U single point, 2 runs (18 atoms, 18 k-points, spin-polarised): 8 to 10 s each on 4 vCPUs (AMD EPYC).", "PBEsol+U search for the lowest filling of the orbitals (18 atoms, 18 k-points, spin-polarised, light settings): 57 s on 4 vCPUs (AMD EPYC).", "Together these used 4.1 vCPU-hours."]}}